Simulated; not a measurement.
{"formula": "Au3NbTe4", "space_group": "P-43m", "property": "point defect", "of": {"defect": "Dy on Au's site"}, "method": {"name": "HSE06 supercell at one k-point, with the atoms held where r²SCAN+rVV10 left them after a search in PBEsol, and corrected for its size, with the 4f electrons of Dy held in the core, as many as Dy³⁺ has, with a higher spin's energy counted from its closed shell's by a second code", "program": "VASP 6.6.1, with our DFT code for the band gap and the permittivities, our DFT code for the energy of a higher spin against its closed shell, and pydefect 0.10.1 for the correction", "known_error": "This sort of defect wasn't checked systematically, but donors' levels deeper than 0.1 eV were 0.3 eV from measured ones on average, and anion vacancies' 0.5 eV; any level at which the 4f shell of Dy gains or loses an electron is missing, and so is any charge that needs one. None of those checks against measurement had a state whose energy was counted from its closed shell's by a second code, as one is here."}, "notes": ["Charges from +2 to −2 were calculated, in a supercell of 48 atoms whose images lie 10.8 Å apart. There, at one mean-value k-point, away from Γ, VASP relaxed 21 defect structures with PBEsol, and then, with r²SCAN+rVV10, the best at each charge that the defect held. A relaxation stops, often at its first step in the second functional, once it is predicted to gain under 4 meV more in the first or 8 meV in the second, and that gain is counted. One that runs out of steps may have up to 50 meV left. The size correction (after Kumagai and Oba) uses a static permittivity of 11.1.", "The remaining notes are on the crystal's structure and ground state.", "Without spin–orbit coupling, a narrow gap in r²SCAN+rVV10 of a compound of Sb, Te, Hg or Tl can be too wide as well as too narrow."], "caution": "Some of these results are doubtful; see the notes after them.", "structure": {"cell": {"a": 6.209}, "sites": [["Au", "3c", 0, 0.5, 0.5], ["Nb", "1b", 0.5, 0.5, 0.5], ["Te", "4e", 0.2462, 0.2462, 0.2462]], "relaxed_in": "r²SCAN+rVV10", "starting_structure": "a calculated one from the Alexandria database"}, "values": {"host_band_gap_eV": 1.57, "stable_charges": null, "transition_levels": [{"charges": "+2/+1", "above_valence_band_eV": 0.22, "below_conduction_band_eV": 1.36}, {"charges": "+1/0", "above_valence_band_eV": 0.82, "below_conduction_band_eV": 0.76}, {"charges": "0/-2", "above_valence_band_eV": null, "below_conduction_band_eV": null}]}, "ground_state": {"method": "r²SCAN+rVV10", "program": "our DFT code", "energy_above_hull_meV_per_atom": 1, "magnetic_order": "none"}, "notes_on_the_results": {"notes": ["VASP then ran HSE06 on four of the defect's structures and on the perfect cell, with the atoms held. Those are the states that were stable in r²SCAN or might become so, and the hybrid hasn't tested any other charge. The valence-band top is the perfect cell's highest level, moved by r²SCAN's step from its k-point to the true top, and the gap of 1.6 eV is HSE06's by our DFT code. These values leave out spin–orbit coupling, which narrows the ground state's gap by 0.09 eV.", "As the Fermi level rises through the gap, the defect's charge seems to go from +2 to +1, then 0, then −2. (+2/+1) lies 0.22 eV above the valence-band top and 1.36 eV below the conduction-band bottom. (+1/0) lies 0.82 eV above the valence-band top and 0.76 eV below the conduction-band bottom. (0/−2) isn't settled: at a charge of −1, a further hole may well be held like the one before it, but this method can't show by how much. Whatever that state's energy, the charges 0 and −2 cross 1.43 eV above the valence-band top and 0.15 eV below the conduction-band bottom. The charge of 0 may not be stable at all, since the state at a charge of −1 may lie lower.", "At a charge of +2, it has 5 Te at 2.94 to 3.18 Å, 2 Au at 3.02 Å and 1 Nb at 3.23 Å, where Au had 4 Te at 2.70 Å and 2 Nb at 3.10 Å (of which 1 Nb is now 4.67 Å away and 1 Te is now 4.55 Å away), and lies 2.4 Å off the site. At a charge of +1, with one unpaired electron and 87% of the atoms' spin on one Nb and one Dy, it has 2 Au at 2.98 Å, 6 Te at 2.99 to 3.57 Å and 1 Nb at 3.05 Å, where Au had 4 Te at 2.70 Å and 2 Nb at 3.10 Å (of which 1 Nb is now 4.90 Å away and 1 Te is now 4.79 Å away), and lies 2.5 Å off the site. At a charge of 0, it has 2 Au at 2.92 to 2.95 Å, 1 Nb at 2.99 Å and 6 Te at 3.00 to 3.32 Å, where Au had 4 Te at 2.70 Å and 2 Nb at 3.10 Å (of which 1 Nb is now 5.01 Å away and 1 Te is now 4.83 Å away), and lies 2.5 Å off the site. At a charge of −2, with two unpaired electrons and 63% of the atoms' spin on two Nb, it has 2 Au at 2.96 to 2.99 Å, 1 Nb at 2.98 Å and 6 Te at 2.98 to 3.31 Å, where Au had 4 Te at 2.70 Å and 2 Nb at 3.10 Å (of which 1 Nb is now 5.06 Å away and 1 Te is now 4.76 Å away), and lies 2.5 Å off the site.", "Where a closed shell's last filled and first empty orbitals lay close in energy and were at least partly localised, our DFT code relaxed it in r²SCAN+rVV10 both without spin and as a triplet. For the charge of 0, where they lay 0.54 eV apart, the triplet lies 0.22 eV higher than the closed shell. For the charge of −2, where they lay 0.12 eV apart, the triplet was then relaxed in VASP too, and there it puts an electron into the conduction band, and so isn't counted as a state of the defect; its total energy is 0.08 eV lower than the closed shell's. With the true, wider gap the defect might hold such a triplet, so the spin at −2 is unsure in r²SCAN+rVV10. Our DFT code then ran HSE06 on both spins, each held at its own structure in r²SCAN+rVV10. The higher spin's energy is VASP's for the closed shell plus our DFT code's difference, and its atoms' spins are our DFT code's, by Hirshfeld's partition. In HSE06 the triplet at 0 is 0.30 eV higher than the closed shell. In HSE06 the triplet at −2 is 0.23 eV lower than the closed shell, and takes its place. At the closed shell's structure instead, the triplet lies 0.12 eV lower than the closed shell. No state with opposed spins and no net moment was sought.", "At a charge of −2 a carrier has a wide orbital, which in so small a cell gains up to 0.09 eV too much by exchange with itself, so it may be bound that much less.", "The 4f electrons of Dy are held in the core, so any band edge, level or trapping that they would bring is left out. That near the valence-band top, and at so high a charge, (+2/+1) may not lie in the gap at all, given the error of the correction for the cell's size.", "Each charge's spin was chosen at a k-point that splits degenerate levels, and in PBEsol unless another came close there or a triplet was run as above, so a higher one may be the true one. At a charge of +2, +1, 0 and −2 it has moved so far that it is really an interstitial beside a vacancy. Only the nearest neighbours are listed, so longer bonds may be left out."]}, "run_times": {"this_property": ["Our DFT code, r²SCAN single point, 2 runs (8 atoms): 8 s (54 k-points) and 11 s (256 k-points) on 4 vCPUs (AMD EPYC).", "Our DFT code, r²SCAN single point with band energies, 2 runs (8 atoms, 54 k-points): 11 s (bands at 14 k-points) and 13 s (bands at 19 k-points) on 4 vCPUs (AMD EPYC).", "Our DFT code, HSE06 single point with band energies (8 atoms, 54 k-points, bands at 4 k-points): 65 s on 16 vCPUs (AMD EPYC).", "Our DFT code, r²SCAN single point with band energies (8 atoms, 5×5×5 k-mesh, bands at 4 k-points): 12 s on 4 vCPUs (AMD EPYC).", "Our DFT code, r²SCAN DFPT Γ-point phonons, permittivity and Born charges with their ground state (8 atoms, 5×5×5 k-mesh, further k-points of its own for the field's response): 48 s on 16 vCPUs (AMD EPYC).", "pydefect, finite-size charge corrections, 25 runs: 2 to 4 s each on 4 vCPUs (AMD EPYC), summing to 55 s.", "Our DFT code, r²SCAN+rVV10 relaxation of a supercell's atoms, to compare its spins, 4 runs (48 atoms, 1 k-point): from 84 s (2 steps) to 17 min (spin-polarised, 5 steps) on 4 vCPUs (Intel Xeon), summing to 27 min.", "Our DFT code, HSE06 single point of a supercell, to compare its spins, 5 runs (48 atoms, 1 k-point): from 7.5 min to 20 min (spin-polarised) on 4 vCPUs (Intel Xeon), summing to 61 min.", "Its runs, timed or not, include those on the perfect crystal, and the semilocal search for the defect's structures."]}}